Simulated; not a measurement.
{"material": "NiAs on AlN(0001)", "family": "contacts to nitride semiconductors", "design": {"semiconductor": "AlN", "face": "(0001)", "contact": "NiAs"}, "name": "NiAs on AlN(0001)", "semiconductor": "AlN", "semiconductor_face": "(0001)", "contact": "NiAs", "contact_structure": "NiAs type", "contact_space_group": "P6_3/mmc", "spin": "none, so any magnetic order is left out", "terminating_element": null, "segregated_element": null, "method": "Periodic cells of alternating semiconductor and contact, each with two interfaces and its own orientation of the contact, which takes the strain. The learned potential PET-MAD chose each cell's endings and arrangement. Our DFT code then relaxed all but the semiconductor's middle in r²SCAN (PAW, 480 eV). A barrier joins r²SCAN's Fermi level to the bulk's HSE06 band edges through the electrostatic potential in that middle, with spin–orbit coupling in the valence edge. It is the named face's, and the interface energy is the mean of that face's and the opposite one's. The interface energy is against the bulk semiconductor and the strained contact, whose strain energy is the learned potential's, at the chemical potentials given, which are in the middle of any range that is left free, and against the pure element for any added atoms. That with no reservoir has each cell at the potentials that favour it least, of those that the two crystals allow. A relaxation has settled once its forces are under 0.12 eV/Å and the next step promises under 0.03 eV, or once they are under 0.35 eV/Å and two steps have gained under 0.03 eV.", "check_against_measurements": {"summary": "This method failed its comparison with measurements on such contacts. Against published electron barriers of 13 contacts on GaN and AlN, it was 1.16 eV off (root mean square), though studies of n-type and p-type layers differ by more than that among themselves. Within one study, the difference between two contacts was 1.00 eV off, which is worse than the 0.42 eV of predicting none. AlGaN₂, BN, most compounds and interface energies are unchecked. That comparison came before the search was made to favour stoichiometric faces, and a rerun of most of its cases was still worse than predicting none. The calculated gaps of GaN and AlN are 3.15 and 5.61 eV, against a measured 3.43 (Liu et al., MRS Proceedings) and 6.02 (Physical Review B 82, 075208, 2010). So these values are this method's, and aren't known to be a real contact's.", "properties": {}}, "notes": ["with one cell, the barrier is that of the arrangement found, and another search could give a different one", "on this polar face the barrier is rough, as the potential's slope in the semiconductor's middle is followed in a straight line to the face", "arsenic's chemical potential is against its layers as r²SCAN relaxed them, which lie much further apart than in grey arsenic", "every interface is clean and at 0 K; the search lets the outer 3 to 4 Å of each crystal mix, which for a reactive metal can take up most or all of the contact, as that may be only 11 Å thick", "the search is short and can miss the lowest arrangement, and the barriers have no image lowering or band bending", "the k-mesh is shifted to leave out the zone's centre, so states at a band's very edge aren't sampled; a negative barrier means that the Fermi level lies in the band, and its size is rough", "VASP supplied the band edges' small steps from the k-mesh to the true extrema, and the spin–orbit shift", "in choosing the cells, any more or less N than a stoichiometric face has was priced at whichever end of the semiconductor's range of chemical potentials favours it least", "the search could add or remove outer atoms, so the element that meets the contact needn't be the one that usually ends this face"], "electron_barrier_eV": 2.12, "hole_barrier_eV": 3.48, "hse06_band_gap_eV": 5.61, "interface_energy_J_per_m2": 1.97, "interface_energy_with_no_reservoir_J_per_m2": 2.04, "values_are": "means over the cells", "cells_without_a_result": 0, "barrier_standard_error_eV": 0.27, "barrier_standard_error_is": "from the 0.27 eV by which such a contact's cells usually scatter", "chemical_potentials_against_the_elements_eV": {"Al": -1.63, "N": -1.63, "Ni": -0.29, "As": -0.29}, "cells": [{"contact_face": "(0001)", "contact_strains_percent": [-0.4, -0.4], "area_angstrom2": 33.4, "formula": "Al36As15N36Ni16", "electron_barrier_eV": 2.12, "hole_barrier_eV": 3.48, "interface_energy_J_per_m2": 1.97, "rough_electron_barrier_at_the_opposite_face_eV": 3.71, "k_mesh": [6, 6, 1], "largest_force_eV_per_angstrom": 0.019, "relaxation_settled": true, "thickest_mixed_layer_angstrom": 0.0, "contact_atoms": 31, "contact_atoms_over_3.6_angstrom_from_the_semiconductors": 21, "structure_from_the_learned_potential": {"lattice_angstrom": [[6.212, 0.0, 0.0], [-3.106, 5.38, 0.0], [1.045, 0.668, 36.133]], "species": ["Ni", "Ni", "Ni", "As", "As", "As", "Ni", "Ni", "Ni", "N", "N", "N", "N", "Al", "Al", "Al", "Al", "N", "N", "N", "N", "Al", "Al", "Al", "Al", "N", "N", "N", "N", "Al", "Al", "Al", "Al", "N", "N", "N", "N", "Al", "Al", "Al", "Al", "N", "N", "N", "N", "Al", "Al", "Al", "Al", "N", "N", "N", "N", "Al", "Al", "Al", "Al", "N", "N", "N", "N", "Al", "Al", "Al", "Al", "N", "N", "N", "N", "Al", "Al", "Al", "Al", "N", "N", "N", "N", "Al", "Al", "Al", "Al", "As", "As", "As", "Ni", "Ni", "Ni", "Ni", "As", "As", "As", "Ni", "Ni", "Ni", "As", "As", "As", "Ni", "Ni", "Ni", "As", "As", "As"], "cartesian_positions_angstrom": [[1.087, 3.562, -14.563], [4.114, 1.838, -14.563], [-2.081, 5.337, -14.56], [-0.001, 1.785, -13.465], [3.107, 3.581, -13.272], [0.002, 5.374, -12.115], [4.404, 2.091, -12.093], [1.168, 3.197, -12.091], [0.638, 0.07, -12.093], [4.63, 2.626, -10.24], [1.517, 2.74, -10.238], [0.066, 0.0, -10.238], [3.105, -0.004, -10.189], [-0.0, 1.789, -9.688], [-1.562, 4.415, -9.659], [1.612, 4.503, -9.66], [3.055, 1.828, -9.659], [0.0, 1.792, -7.768], [1.563, 4.499, -7.763], [-1.543, 4.463, -7.763], [3.086, 1.792, -7.763], [4.656, 2.673, -7.172], [0.015, 0.003, -7.173], [1.542, 2.699, -7.172], [0.0, 5.378, -7.17], [0.005, -0.001, -5.273], [-1.555, 2.684, -5.272], [3.106, -0.001, -5.273], [1.55, 2.693, -5.272], [1.555, 4.484, -4.681], [3.102, 1.792, -4.681], [-1.552, 4.479, -4.681], [-0.0, 1.792, -4.681], [1.553, 4.483, -2.781], [3.106, 1.793, -2.781], [-1.553, 4.483, -2.781], [0.0, 1.793, -2.781], [0.0, 0.0, -2.193], [-1.553, 2.69, -2.193], [3.106, 0.0, -2.193], [1.553, 2.69, -2.193], [0.0, 0.0, -0.294], [-1.553, 2.69, -0.294], [3.106, 0.0, -0.294], [1.553, 2.69, -0.294], [1.553, 4.483, 0.294], [3.106, 1.793, 0.294], [-1.553, 4.483, 0.294], [0.0, 1.793, 0.294], [1.553, 4.483, 2.193], [3.106, 1.793, 2.193], [-1.553, 4.483, 2.193], [0.0, 1.793, 2.193], [0.0, 0.0, 2.781], [-1.553, 2.69, 2.781], [3.106, 0.0, 2.781], [1.553, 2.69, 2.781], [0.0, 0.0, 4.693], [-1.549, 2.69, 4.694], [3.104, 0.001, 4.689], [1.553, 2.69, 4.69], [1.55, 4.484, 5.256], [3.107, 1.794, 5.258], [-1.553, 4.484, 5.265], [0.004, 1.792, 5.266], [1.543, 4.487, 7.168], [3.111, 1.797, 7.171], [-1.555, 4.485, 7.188], [0.01, 1.79, 7.192], [-1.55, 2.686, 7.73], [1.568, 2.702, 7.736], [3.091, 5.369, 7.736], [3.106, 0.01, 7.743], [-1.527, 2.681, 9.659], [1.585, 2.715, 9.658], [3.089, 0.02, 9.671], [3.069, 5.351, 9.675], [0.032, 1.774, 10.153], [-1.56, 4.476, 10.177], [3.137, 1.816, 10.292], [1.51, 4.491, 10.32], [0.723, 1.902, 12.554], [4.168, 0.861, 12.597], [-1.787, 4.278, 12.652], [2.838, 2.695, 12.959], [0.521, 4.116, 13.029], [1.95, 0.574, 14.109], [-0.999, 2.312, 14.126], [3.079, 2.45, 15.312], [0.044, 4.21, 15.355], [0.017, 0.644, 15.465], [2.095, 4.229, 16.539], [2.15, 0.645, 16.614], [-1.08, 2.469, 16.618], [1.049, 2.451, 17.749], [-2.063, 4.248, 17.868], [4.162, 0.652, 17.928], [2.09, 4.202, 19.091], [2.002, 0.693, 19.099], [-0.942, 2.474, 19.097], [0.041, 4.291, 20.351], [-0.036, 0.663, 20.391], [3.143, 2.413, 20.331]]}, "structure_relaxed_in_r2scan": {"lattice_angstrom": [[6.212, 0.0, 0.0], [-3.106, 5.38, 0.0], [1.05, 0.703, 36.184]], "species": ["Ni", "Ni", "Ni", "As", "As", "As", "Ni", "Ni", "Ni", "N", "N", "N", "N", "Al", "Al", "Al", "Al", "N", "N", "N", "N", "Al", "Al", "Al", "Al", "N", "N", "N", "N", "Al", "Al", "Al", "Al", "N", "N", "N", "N", "Al", "Al", "Al", "Al", "N", "N", "N", "N", "Al", "Al", "Al", "Al", "N", "N", "N", "N", "Al", "Al", "Al", "Al", "N", "N", "N", "N", "Al", "Al", "Al", "Al", "N", "N", "N", "N", "Al", "Al", "Al", "Al", "N", "N", "N", "N", "Al", "Al", "Al", "Al", "As", "As", "As", "Ni", "Ni", "Ni", "Ni", "As", "As", "As", "Ni", "Ni", "Ni", "As", "As", "As", "Ni", "Ni", "Ni", "As", "As", "As"], "cartesian_positions_angstrom": [[1.094, 3.529, -14.609], [4.104, 1.855, -14.586], [-2.095, 5.329, -14.581], [-0.005, 1.782, -13.497], [3.095, 3.586, -13.28], [0.001, 5.386, -12.082], [4.422, 2.117, -12.104], [1.171, 3.178, -12.11], [0.616, 0.074, -12.105], [4.627, 2.626, -10.221], [1.514, 2.75, -10.224], [0.073, 0.004, -10.222], [3.106, 0.002, -10.159], [0.0, 1.793, -9.684], [-1.56, 4.417, -9.654], [1.616, 4.509, -9.656], [3.052, 1.835, -9.654], [0.0, 1.794, -7.754], [1.565, 4.501, -7.75], [-1.543, 4.464, -7.748], [3.085, 1.796, -7.749], [4.656, 2.675, -7.172], [0.015, 0.005, -7.172], [1.541, 2.701, -7.172], [0.0, 5.38, -7.173], [0.005, 0.0, -5.265], [-1.555, 2.685, -5.265], [3.106, 0.0, -5.267], [1.55, 2.694, -5.265], [1.555, 4.486, -4.687], [3.102, 1.794, -4.687], [-1.551, 4.48, -4.687], [0.0, 1.793, -4.686], [1.553, 4.483, -2.781], [3.106, 1.793, -2.781], [-1.553, 4.483, -2.781], [0.0, 1.793, -2.781], [0.0, 0.0, -2.193], [-1.553, 2.69, -2.193], [3.106, 0.0, -2.193], [1.553, 2.69, -2.193], [0.0, 0.0, -0.294], [-1.553, 2.69, -0.294], [3.106, 0.0, -0.294], [1.553, 2.69, -0.294], [1.553, 4.483, 0.294], [3.106, 1.793, 0.294], [-1.553, 4.483, 0.294], [0.0, 1.793, 0.294], [1.553, 4.483, 2.193], [3.106, 1.793, 2.193], [-1.553, 4.483, 2.193], [0.0, 1.793, 2.193], [0.0, 0.0, 2.781], [-1.553, 2.69, 2.781], [3.106, 0.0, 2.781], [1.553, 2.69, 2.781], [-0.001, -0.004, 4.687], [-1.549, 2.687, 4.69], [3.103, -0.003, 4.685], [1.553, 2.686, 4.686], [1.55, 4.481, 5.262], [3.108, 1.79, 5.263], [-1.554, 4.481, 5.269], [0.004, 1.788, 5.27], [1.542, 4.48, 7.164], [3.112, 1.79, 7.166], [-1.558, 4.478, 7.18], [0.01, 1.781, 7.184], [-1.547, 2.68, 7.745], [1.568, 2.693, 7.75], [3.09, 5.361, 7.757], [3.104, 0.001, 7.758], [-1.523, 2.676, 9.651], [1.583, 2.699, 9.653], [3.088, 0.01, 9.665], [3.072, 5.343, 9.675], [0.031, 1.765, 10.183], [-1.557, 4.467, 10.204], [3.142, 1.807, 10.299], [1.51, 4.474, 10.34], [0.709, 1.922, 12.575], [4.158, 0.896, 12.59], [-1.798, 4.31, 12.663], [2.826, 2.734, 12.931], [0.521, 4.148, 13.0], [1.984, 0.613, 14.088], [-1.02, 2.374, 14.097], [3.074, 2.486, 15.29], [0.06, 4.241, 15.348], [0.01, 0.669, 15.447], [2.099, 4.236, 16.532], [2.156, 0.67, 16.577], [-1.089, 2.504, 16.577], [1.043, 2.469, 17.769], [-2.061, 4.275, 17.895], [4.158, 0.68, 17.928], [2.074, 4.23, 19.099], [1.997, 0.712, 19.113], [-0.945, 2.492, 19.108], [0.035, 4.316, 20.377], [-0.038, 0.695, 20.434], [3.144, 2.43, 20.345]]}}], "notes_on_the_results": {"notes": ["the search could add or remove atoms at the chemical potentials given, as if from a reservoir, and the interface energy includes what that gained; had the two crystals been their only source, with pure elements left over, the same cells would give 2.04 J/m², or less if those elements reacted in turn"]}, "run_times": ["structure search with the learned potential PET-MAD (103 atoms): 761 s on 16 vCPUs (AMD EPYC).", "r²SCAN relaxation in our DFT code (103 atoms): 304 s on 16 vCPUs (Intel Xeon).", "r²SCAN single point in our DFT code (103 atoms): 755 s on 16 vCPUs (Intel Xeon)."]}